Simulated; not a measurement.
{"formula": "Sc3RuC4", "space_group": "C2/m", "property": "surface energy and work function", "of": {"face": "(2 0 -1)", "termination": "half a plane of Sc, with 2 C at 0.28 Å, Sc at 1.12 Å and Ru at 1.22 Å beneath it as cut"}, "method": {"name": "r²SCAN on a slab", "program": "dft", "known_error": "In our r²SCAN tests, work functions were 0.2 eV too low on average and up to 0.7 (37 faces of 16 crystals), and five elements' mean surface energies within 21% of measurement; compounds' are untested."}, "notes": ["The surface stress is rough: in our test on one face of a metal, it went from 0.8 to 1.9 N/m with the mesh and the thickness.", "The cut leaves half of one plane on each side, and a face that ends in a whole plane can have very different values.", "The cut breaks 33.7 Sc–C (2.36 to 2.41 Å), 19.7 Sc–Sc (3.17 to 3.34 Å), 11.2 Sc–Ru (2.73 to 2.83 Å) and 2.8 Ru–Ru (3.15 Å) bonds per nm², for the two new faces together.", "The slab is bare and stoichiometric. A learned potential (PET-OMat) chose its cut and starting positions, from which r²SCAN relaxed it. A reconstruction may have been missed, and no other thickness was tried."], "values": {"surface_energy_J_per_m2": 2.3, "work_function_eV": 3.7, "tensile_surface_stress_averaged_over_directions_N_per_m": 0.7, "outer_atoms_move_out_from_slab_middle_A": {"Sc": -0.14}}, "structure": {"cell": {"a": 12.803, "b": 4.471, "c": 6.678, "beta": 105.13}, "sites": [["Sc", "2a", 0, 0, 0], ["Sc", "2c", 0, 0, 0.5], ["Sc", "4i", 0.3094, 0, 0.4044], ["Sc", "4i", 0.3113, 0, 0.9061], ["Ru", "4i", 0.4997, 0, 0.2641], ["C", "8j", 0.1285, 0.1596, 0.315], ["C", "8j", 0.1294, 0.1592, 0.8138]], "relaxed_in": "r²SCAN", "starting_structure": "a measured one from the Crystallography Open Database", "slab": {"atoms": 64, "thickness_A": 10.4, "surface_cell": {"a": 8.26, "b": 8.94, "gamma": 105.7}}}, "ground_state": {"method": "r²SCAN", "program": "dft", "energy_above_hull_meV_per_atom": 0, "magnetic_order": "none"}, "notes_on_the_results": {"notes": ["Another cut of this face gives 2.35 J/m², as the mean of its two sides.", "Another cut of this face gives 2.3 J/m²."]}, "run_times": {"this_property": ["The learned potential PET-OMat, first guess at the structure, which DFT may not use (16 atoms): 11 s on 4 vCPUs (AMD EPYC).", "The learned potential PET-OMat, screening and relaxations of candidate slabs, 3 runs (at most 112 atoms): from 2.1 min (1 face) to 9.5 min (16 faces) on 16 vCPUs (AMD EPYC), summing to 14 min.", "r²SCAN relaxation in a fixed cell, 6 runs (cell with vacuum): from 36 s (32 atoms, 54 k-points, 6 steps) to 2.5 min (64 atoms, 25 k-points, 9 steps) on 16 vCPUs (AMD EPYC), summing to 10 min.", "r²SCAN single point, 11 runs: from 33 s (32 atoms, 117 k-points, cell with vacuum) to 98 s (64 atoms, 49 k-points, cell with vacuum) on 16 vCPUs (AMD EPYC), summing to 12 min.", "Together these used 9.6 vCPU-hours.", "These runs were for 6 cuts of its faces together."]}}